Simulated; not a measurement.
{"formula": "Ni8ZnP2", "space_group": "P-1", "property": "plasma frequency and Fermi velocity", "method": {"name": "r²SCAN", "program": "The DFT code and BoltzTraP2 26.3.1", "known_error": "In our tests on 28 metals, its plasma frequencies missed the measured ones by 13% in the median and were mostly too high, most of all in the magnets Fe and FeSn, at 1.7 and 2.6 times the measured."}, "notes": ["BoltzTraP2 interpolated the bands from 7126 irreducible k-points. The sums over the Fermi surface are at 300 K, without spin–orbit coupling. The plasma frequency is Drude's, unscreened. All electrons are taken to have one mean free path λ, which isn't calculated. Correlations that make electrons heavier are left out."], "values": {"plasma_frequency_eV": 3.29, "rms_fermi_velocity_1e5_m_per_s": 2.67, "resistivity_times_mean_free_path_1e-16_ohm_m2": 12.8, "lowest_plasma_frequency_eV": 2.69, "highest_plasma_frequency_eV": 3.92, "resistivity_times_mean_free_path_along_best_axis_1e-16_ohm_m2": 9.42, "resistivity_times_mean_free_path_along_worst_axis_1e-16_ohm_m2": 18.5}, "structure": {"cell": {"a": 4.312, "b": 4.938, "c": 6.376, "alpha": 109.48, "beta": 103.32, "gamma": 99.4}, "sites": [["Ni", "2i", 0.1451, 0.8914, 0.3582], ["Ni", "2i", 0.2031, 0.4192, 0.3809], ["Ni", "2i", 0.25, 0.5798, 0.9713], ["Ni", "2i", 0.3894, 0.8969, 0.7637], ["Zn", "1a", 0, 0, 0], ["P", "2i", 0.3939, 0.3059, 0.682]], "relaxed_in": "r²SCAN", "starting_structure": "a calculated one from the Alexandria database"}, "ground_state": {"method": "r²SCAN", "program": "dft", "energy_above_hull_meV_per_atom": 53, "magnetic_order": "none"}, "notes_on_the_results": {"notes": ["The plasma frequency is 3.92 eV at 8° from a, 3.14 at 15° from [011] and 2.69 at 10° from [01−1], with a root mean square of 3.29. On their own k-mesh, these sums have 0.63 states per eV and atom at the Fermi level.", "The resistivity times λ is 9.42 × 10⁻¹⁶ Ω m² at 8° from a, 13.6 at 15° from [011] and 18.5 at 13° from [01−1], with a harmonic mean of 12.8."]}, "run_times": {"this_property": ["r²SCAN single point with band energies, 16 runs (11 atoms, 420 k-points): from 19 s (bands at 320 k-points) to 44 s (bands at 891 k-points) on 16 vCPUs, summing to 7.2 min.", "BoltzTraP2, band interpolation and Boltzmann transport, 3 runs (11 atoms, 8 bands): from 7 s (338 irreducible k-points) to 47 s (2,620 irreducible k-points) on 4 vCPUs (AMD EPYC), summing to 62 s.", "BoltzTraP2, band interpolation and Boltzmann transport (11 atoms, 8 bands, 7,126 irreducible k-points): 2.6 min on 32 vCPUs (AMD EPYC).", "Together these used 3.4 vCPU-hours."]}}